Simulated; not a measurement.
{"formula": "SrSiN2", "space_group": "P2_1/c", "property": "point defect", "of": {"defect": "Sm on Sr's site"}, "method": {"name": "HSE06 supercell at one k-point, with the atoms held where r²SCAN left them after a search in PBEsol, and corrected for its size, with the 4f electrons of Sm held in the core, as many as Sm³⁺ has", "program": "VASP 6.6.1, with our DFT code for the band gap and the permittivities, and pydefect 0.10.1 for the correction", "known_error": "This sort of defect wasn't checked systematically, but donors' levels deeper than 0.1 eV were 0.3 eV from measured ones on average, and anion vacancies' 0.5 eV; any level at which the 4f shell of Sm gains or loses an electron is missing, and so is any charge that needs one."}, "notes": ["Charges from +1 to −1 were calculated, in a supercell of 64 atoms whose images lie 9.6 Å apart. There, at one mean-value k-point, away from Γ, VASP relaxed nine defect structures with PBEsol, and then, with r²SCAN, the best at each charge that the defect held. A relaxation stops, often at its first step in the second functional, once it is predicted to gain under 4 meV more in the first or 8 meV in the second, and that gain is counted. One that runs out of steps may have up to 50 meV left. The size correction (after Kumagai and Oba) uses a static permittivity of 13.7 to 16.0 by axis.", "The 4f electrons of Sm are held in the core, so any band edge, level or trapping that they would bring is left out.", "Only the nearest neighbours are listed, so longer bonds may be left out.", "The remaining notes are on the crystal's structure and ground state.", "The gap in r²SCAN is typically 20 to 30% too narrow, by our tests."], "caution": "Some of these results are doubtful; see the notes after them.", "values": {"host_band_gap_eV": 4.08, "stable_charges": [1, 0, -1], "transition_levels": [{"charges": "+1/0", "above_valence_band_eV": 3.1, "below_conduction_band_eV": 0.98}, {"charges": "0/-1", "above_valence_band_eV": 3.88, "below_conduction_band_eV": 0.19}]}, "structure": {"cell": {"a": 5.995, "b": 7.273, "c": 5.509, "beta": 113.49}, "sites": [["Sr", "4e", 0.1617, 0.0707, 0.3241], ["Si", "4e", 0.3926, 0.6413, 0.4343], ["N", "4e", 0.2819, 0.7274, 0.1188], ["N", "4e", 0.2932, 0.0899, 0.9162]], "relaxed_in": "r²SCAN", "starting_structure": "a measured one from the Crystallography Open Database"}, "ground_state": {"method": "r²SCAN", "program": "our DFT code", "energy_above_hull_meV_per_atom": 0, "magnetic_order": "none"}, "notes_on_the_results": {"notes": ["VASP then ran HSE06 on three of the defect's structures and on the perfect cell, with the atoms held. Those are the states that were stable in r²SCAN or might become so, and the hybrid hasn't tested any other charge. The valence-band top is the perfect cell's highest level, moved by r²SCAN's step from its k-point to the true top, and the gap of 4.1 eV is HSE06's by our DFT code.", "As the Fermi level rises through the gap, the defect's charge goes from +1 to 0, then −1. (+1/0) lies 3.10 eV above the valence-band top and 0.98 eV below the conduction-band bottom. (0/−1) lies 3.88 eV above the valence-band top and 0.19 eV below the conduction-band bottom.", "Counting from the valence-band top, the study from r²SCAN's energies, in the same gap, has (+1/0) at 3.10 eV; (0/−1) at 3.95 eV.", "At a charge of +1, it has 7 N at 2.46 to 3.09 Å and 1 Si at 3.03 Å, where Sr had 7 N at 2.58 to 3.04 Å and 1 Si at 3.09 Å. At a charge of 0, with one unpaired electron and 67% of the atoms' spin on one Sm, it has 7 N at 2.51 to 3.06 Å and 1 Si at 3.14 Å, where Sr had 7 N at 2.58 to 3.04 Å and 1 Si at 3.09 Å. At a charge of −1, it has 7 N at 2.39 to 3.09 Å and 2 Si at 2.90 to 3.13 Å, where Sr had 7 N at 2.58 to 3.04 Å and 1 Si at 3.09 Å.", "In the study in r²SCAN, the last electron at a charge of −1 is bound hardly more deeply, if at all, than one that traps itself in the perfect crystal, which gains perhaps 0.21 eV with its self-interaction avoided. So it may belong or pass to the host, and that charge may not be stable. HSE06 often makes so wide a gap too narrow, by a few tenths of an eV or, in the widest, by over 2 eV, so levels may lie further from one edge or both than is given, and one just inside the true gap may be missed."]}, "run_times": {"this_property": ["Our DFT code, r²SCAN single point (16 atoms, 48 k-points): 7 s on 4 vCPUs (AMD EPYC).", "Our DFT code, HSE06 single point with band energies (16 atoms, 24 k-points, bands at 3 k-points): 47 s on 16 vCPUs (AMD EPYC).", "Our DFT code, r²SCAN single point with band energies (16 atoms, 90 k-points, bands at 4 k-points): 13 s on 4 vCPUs (AMD EPYC).", "Our DFT code, r²SCAN DFPT Γ-point phonons, permittivity and Born charges with their ground state (16 atoms, 48 k-points, further k-points of its own for the field's response): 28 s on 16 vCPUs (AMD EPYC).", "pydefect, finite-size charge corrections, 10 runs: 2 to 3 s each on 4 vCPUs (AMD EPYC), summing to 21 s.", "Its runs, timed or not, include those on the perfect crystal, and the semilocal search for the defect's structures."]}}